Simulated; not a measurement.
{"property": "XPS core-level shifts at a defect", "host": "zinc-blende InP", "formula": "InP", "space_group": "F-43m", "defect": "As on a site of In", "symbol": "As_In(+2)", "charge": 2, "series": ["Core-level shifts of As in zinc-blende InP", "Core-level shifts of the host's atoms around a guest on a site of In in zinc-blende InP"], "method": "Every value is calculated by DFT, and not measured, in the plane-wave PAW program VASP 6.6.1. The cell has 216 sites, on a lattice from r²SCAN in our DFT code, with one mean-value k-point, a cutoff of 320 eV and the PAW files As_GW, In and P_GW. The In that gets a hole has In_d instead, whose d shell is in the valence, both with the hole and without, but not in the relaxation or the table of atoms. The start is the lowest state of this charge in an earlier search of many sites, shapes and spins, in r²SCAN and HSE06. Its relaxation is in the meta-GGA r²SCAN, as a closed shell. That state's bonds, charges and core levels are used to choose at most three atoms, within 5.5 Å of the defect. On that structure, r²SCAN, the screened hybrid HSE06 and the GGA PBEsol give each one's binding energy as the difference of two total energies (ΔSCF), without and with a whole core hole. Its electron leaves the cell, the valence electrons relax, and the atoms and the other core electrons are held. The hole has no spin, and there is no spin–orbit coupling. Such an energy holds a constant of the PAW file, so only its shift is given, from a reference in the same supercell. Our own code aligns each cell with the perfect one by its far atoms' core levels, and takes out the potential of a charged defect's images, as Kumagai and Oba's point charges (Phys. Rev. B 89, 195205) in the crystal's calculated static permittivity. Bader charges are from critic2, with the smooth valence density summed in the whole density's basins, so they can differ from all-electron ones. The warm-ups start from neutral atoms' density, which in a charged cell draws a harmless warning from VASP's mixer (BRMIX).", "definitions": "A positive shift is to a higher binding energy. It's that between two peaks of one sample, with one Fermi level, in the limit of few defects. A defect that moves the Fermi level also moves all the peaks together, which isn't counted. A charged defect's own potential is counted, with no screening by free carriers or by a nearby defect of the other sign. The initial-state part is from the Kohn–Sham core level in the ground state, and the screening part is the rest, which is negative where the electrons screen the hole better than at the reference. The final state is the one that an SCF with a closed shell reached, and there are no satellites, widths or intensities. Few atoms lie beside a dilute defect, so a shift doesn't show that its peak could be seen. A small v is a vacancy.", "lab_check": "This method missed its lab check, whose mark was a mean miss of 25%. On 36 shifts of a host's atom with one or two known bonds changed, r²SCAN's mean miss was 0.63 eV, or 56% of the measured shifts' mean size (59% in HSE06 and 52% in PBEsol). Of the 34 that were measured at 0.3 eV or more, it gave 33 the right sign and 1 almost no shift, but it gave the smaller shift of Si–H in silicon the wrong sign. All are lines of O, C, Si, Ge or As, so no metal's line was checked, and none was measured at a lone defect in a bulk crystal. They are of the same bond at a surface, at an interface or in a film, where its strain, screening and charge differ. Our shift was too large in 13 of the 14 where our defect was charged (mostly O–H), and too small in 15 of the 22 where it was neutral. On 6 shifts between two forms of a guest, mostly in heavily doped or implanted samples, r²SCAN's mean miss was 2.55 eV (89%), with every sign right. Most of that miss is from two shifts in SiO₂ between forms of opposite charge, which it made about 2.5 times too large.", "known_error": "In our tests in r²SCAN, a cell about twice as large moved 35 shifts at 16 charged defects by a mean 0.02 eV (1.5% of their mean size) and at most 0.08, and 12 shifts at 6 neutral ones by a mean 0.04 eV (6%) and at most 0.15, at a deep defect in silicon. A cutoff of 600 eV with harder PAW files for the light elements moved 20 shifts by a mean 0.01 eV (0.7%). Like atoms' core levels in the perfect cells differ by up to 0.04 eV, and mostly by under 0.01, so a shift of under 0.1 eV means little. Searching 61 defects again, with three times the random moves, found a lower state at 7 of their 183 stable charges (4%).", "notes": ["With one k-point, atoms that should be alike beside a deep defect in silicon can differ in their places and shifts, and the most shifted of them is the one given. This host's narrow gap probably gives it the same error.", "This PAW file for As freezes the shallow 3d shell that holds the hole, which can put its shifts off, above all beside O or F. ", "In our tests on a few gas molecules, the frozen core of this PAW file for P made P 2p shifts about 8% larger than all-electron ΔSCF's in PySCF."], "lines": [{"line": "As 3d", "atom": "As1", "which": "the defect's own As", "neighbours_in_r²SCAN": "4 P at 2.37 Å", "Bader_charge_in_r²SCAN_e": 0.28, "against": "the line of As_In(0) in the same crystal", "note": "With the hole the lowest empty level lies only 0.02 eV in r²SCAN above the highest filled one, at this k-point. So some charge may have fallen towards that hole, or another final state may lie close by, and this shift is less sure.", "shift_eV": {"r²SCAN": 1.73, "HSE06": 1.73}, "no_value": {"PBEsol": "With the core hole, a level was partly filled."}, "agreement_between_methods": "The two methods agree on the sign. They span 0.00 eV, or 0% of their mean size.", "parts_in_r²SCAN_eV": {"initial_state": 1.83, "screening": -0.1}, "alignment_and_images_included_in_r²SCAN_eV": 0.34, "reference_sites_in_r²SCAN": [{"neighbours": "4 P at 2.51 to 2.54 Å", "Bader_charge_e": 0.42}]}, {"line": "P 2p", "atom": "P2", "which": "the P whose bonds the defect changes most, or one of several such, which is on or near a site of its own, 2.4 Å from the nearest part of the defect", "neighbours_in_r²SCAN": "1 As at 2.37 Å and 3 In at 2.65 Å", "Bader_charge_in_r²SCAN_e": -0.59, "against": "the line of P in the perfect crystal", "note": "With the hole the lowest empty level lies only 0.13 eV in PBEsol above the highest filled one, at this k-point, and the far atoms feel only part of the charge that they do of a hole in the perfect crystal (74% in PBEsol). So some charge may have fallen towards that hole, or another final state may lie close by, and this shift is less sure.", "shift_eV": {"r²SCAN": 1.24, "HSE06": 1.31, "PBEsol": 1.1}, "agreement_between_methods": "The three methods agree on the sign. They span 0.21 eV, or 17% of their mean size.", "parts_in_r²SCAN_eV": {"initial_state": 1.36, "screening": -0.12}, "alignment_and_images_included_in_r²SCAN_eV": 0.33, "reference_sites_in_r²SCAN": [{"neighbours": "4 In at 2.56 Å", "Bader_charge_e": -0.82}]}, {"line": "In 3d", "atom": "In7", "which": "of the In at and around the defect, the one with the largest initial-state shift, which is on or near a site of its own, 4.2 Å from the nearest part of the defect", "neighbours_in_r²SCAN": "4 P at 2.54 to 2.65 Å", "Bader_charge_in_r²SCAN_e": 0.82, "against": "the line of In in the perfect crystal", "shift_eV": {"r²SCAN": 0.55, "HSE06": 0.57, "PBEsol": 0.51}, "agreement_between_methods": "The three methods agree on the sign. They span 0.06 eV, or 11% of their mean size.", "parts_in_r²SCAN_eV": {"initial_state": 0.56, "screening": -0.01}, "alignment_and_images_included_in_r²SCAN_eV": 0.32, "reference_sites_in_r²SCAN": [{"neighbours": "4 P at 2.56 Å", "Bader_charge_e": 0.82}]}], "structure_in_r²SCAN": {"shape": "One As lies on a 4-fold site of In, with 4 P at 2.37 Å.", "largest_force_eV_per_Å": 0.03, "triplet_above_the_closed_shell_at_this_structure_and_k_point_eV": 0.92, "nearest_and_most_shifted_atoms": {"columns": "atom, x, y and z (Å from the defect's middle), Bader charge (e), and initial-state shift (eV; As 3d, In 3d and P 2p) from its own site in the perfect crystal, or for one of the defect's own atoms from its reference. The initial-state shifts of In are rough here, with the d shell frozen, which has moved them by up to 0.6 eV, or more than their size", "rows": ["As1 0.000 0.000 0.000 +0.28 +1.83", "P2 1.368 -1.368 -1.362 -0.59 +1.36", "P3 1.368 1.363 1.369 -0.59 +1.36", "P4 -1.367 1.366 -1.366 -0.59 +1.36", "P5 -1.364 -1.368 1.368 -0.59 +1.36", "In6 -0.060 2.946 2.948 +0.82 +0.60", "In7 -0.060 -2.948 -2.946 +0.82 +0.60", "In8 2.948 0.058 -2.946 +0.82 +0.60", "In9 0.058 2.947 -2.947 +0.82 +0.60", "In10 2.949 2.947 -0.058 +0.82 +0.60", "In11 -2.950 -0.058 -2.946 +0.82 +0.60", "In12 -2.950 2.946 0.058 +0.82 +0.60", "In13 -2.949 0.058 2.948 +0.82 +0.60", "In14 -2.949 -2.948 -0.057 +0.82 +0.60", "In15 2.949 -0.063 2.951 +0.82 +0.60", "In16 2.949 -2.951 0.063 +0.82 +0.60"]}, "references": {"As_In(0)": "One As lies on a 4-fold site of In, with 4 P at 2.51 to 2.54 Å."}, "primitive_cell_Å": ["2.9534 -2.9534 0.0000", "-2.9534 0.0000 -2.9533", "2.9534 2.9534 0.0000"], "supercell_matrix": [[-3, -6, -3], [-3, 0, 3], [-3, 0, -3]], "nearest_image_Å": 17.7}, "run_times": ["r²SCAN relaxation in VASP, with core levels and a triplet's single point, 2 runs (216 atoms): 1,122 to 1,450 s each on 16 vCPUs (AMD EPYC, Intel Xeon).", "r²SCAN relaxation of the perfect cell in VASP, with core levels (216 atoms): 286 s on 16 vCPUs (Intel Xeon).", "r²SCAN single point in VASP, and its Bader charges in critic2, 3 runs (216 atoms): 414 to 446 s each on 16 vCPUs (AMD EPYC).", "r²SCAN single points without a core hole and with each, in VASP, from a semilocal warm-up, 5 runs (216 atoms): 763 to 1,082 s each on 16 vCPUs (AMD EPYC, Intel Xeon).", "HSE06 single point without a core hole, in VASP, from a semilocal warm-up, 5 runs (216 atoms): 2,031 to 2,700 s each on 16 vCPUs (AMD EPYC, Intel Xeon).", "HSE06 single point with a core hole, in VASP, from a semilocal warm-up, 6 runs (216 atoms): 1,442 to 2,738 s each on 16 vCPUs (AMD EPYC, Intel Xeon).", "PBEsol single points without a core hole and with each, in VASP, from a semilocal warm-up, 5 runs (216 atoms): 234 to 812 s each on 16 vCPUs (AMD EPYC, Intel Xeon).", "PBEsol single point without a core hole, in VASP, from a semilocal warm-up (216 atoms): 126 s on 16 vCPUs (Intel Xeon)."]}